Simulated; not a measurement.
{"formula": "Ba4Hf3S10", "space_group": "I4/mmm", "property": "Seebeck coefficient against doping and temperature", "of": {"carriers": "electrons"}, "method": {"name": "Boltzmann equation at a constant relaxation time, on r²SCAN's bands with spin–orbit coupling and without rVV10", "program": "The DFT code and BoltzTraP2 26.3.1", "known_error": "In our tests on 18 doped crystals with gaps under 1 eV in r²SCAN, it missed 76 measured coefficients by 24 μV/K in the median, and nine in ten by under 100. Our checks add no k-points between the lines that a note describes, so a value can occasionally be off by several times what they show, above all where many bands cross near an edge, as in a supercell."}, "notes": ["Each mass is that of one parabolic band with as many electrons and the same conductivity or Seebeck coefficient. Those are of the electrons alone, and count the undoped crystal's own among them.", "While one sign of carrier conducts, the coefficient depends on how the relaxation time changes with energy, and not on its length. The second set of values has scattering in proportion to the density of states, which in doped crystals missed measurements by more, nearly always falling short, and sometimes had the wrong sign.", "The highest power factor is sought among the dopings of 10¹⁷ to 10²¹ per cm³ that give the coefficient the carriers' own sign, and leave the Fermi level within 0.5 eV of the gap.", "Doping only moves the Fermi level in the static crystal's bands, which is crude at 10²¹ per cm³. Phonon drag and polarons are left out, and whether the crystal can be so doped or so heated isn't calculated."], "caution": "Some of these results are doubtful; see the notes after them.", "values": {"net_doping_per_cm3": [1e+18, 1e+19, 1e+20, 1e+21], "seebeck_coefficient_microvolt_per_K": {"300 K": [-431, -236, -65, null], "600 K": [-502, -305, -119, null], "900 K": [-502, -348, -160, null]}, "seebeck_coefficient_with_scattering_by_density_of_states_microvolt_per_K": {"300 K": [-402, -212, -54, null], "600 K": [-478, -282, -94, null], "900 K": [-500, -318, -125, null]}, "seebeck_coefficient_by_axis_microvolt_per_K": {"a": {"300 K": [-432, -236, -65, null], "600 K": [-502, -305, -119, null], "900 K": [-504, -348, -159, null]}, "c": {"300 K": [-336, -141, 2, null], "600 K": [-430, -244, -213, null], "900 K": [null, -590, -535, null]}}, "conductivity_over_relaxation_time_1e18_per_ohm_m_s": {"300 K": [0.096, 0.95, 8.9, null], "600 K": [0.091, 0.91, 8.6, null], "900 K": [0.1, 0.86, 8.2, null]}, "conductivity_over_relaxation_time_by_axis_1e18_per_ohm_m_s": {"a": {"300 K": [0.14, 1.4, 13, null], "600 K": [0.14, 1.4, 13, null], "900 K": [0.15, 1.3, 12, null]}, "c": {"300 K": [0.00041, 0.0032, 0.007, null], "600 K": [0.00019, 0.0017, 0.0082, null], "900 K": [0.00072, 0.0025, 0.031, null]}}, "undoped_seebeck_coefficient_microvolt_per_K": {"600 K": -627, "900 K": -421}, "undoped_seebeck_coefficient_with_scattering_by_density_of_states_microvolt_per_K": {"600 K": -839, "900 K": -566}, "undoped_seebeck_coefficient_by_axis_microvolt_per_K": {"a": {"600 K": -649, "900 K": -431}, "c": {"600 K": 947, "900 K": 630}}, "undoped_conductivity_over_relaxation_time_1e18_per_ohm_m_s": {"600 K": 0.0012, "900 K": 0.044}, "undoped_conductivity_over_relaxation_time_by_axis_1e18_per_ohm_m_s": {"a": {"600 K": 0.0017, "900 K": 0.065}, "c": {"600 K": 4.7e-05, "900 K": 0.0013}}, "undoped_carriers_of_each_sign_per_cm3": {"600 K": 1.1e+16, "900 K": 4.4e+17}, "fermi_level_above_the_conduction_band_bottom_eV": {"300 K": [-0.07, 0.0, 0.12, null], "600 K": [-0.18, -0.06, 0.11, null], "900 K": [-0.31, -0.14, 0.09, null]}, "conductivity_mass_in_electron_masses": {"300 K": [0.29, 0.3, 0.32, null], "600 K": [0.31, 0.31, 0.33, null], "900 K": [0.33, 0.33, 0.34, null]}, "seebeck_mass_in_electron_masses": {"300 K": [0.62, 0.61, 0.47, null], "600 K": [0.54, 0.53, 0.48, null], "900 K": [0.5, 0.5, 0.48, null]}, "highest_power_factor_over_relaxation_time_1e10_W_per_m_K2_s": {"300 K": 6.2, "600 K": 13, "900 K": 21}, "doping_at_that_power_factor_per_cm3": {"300 K": 3e+19, "600 K": 6e+19, "900 K": 1e+20}, "seebeck_coefficient_at_that_power_factor_microvolt_per_K": {"300 K": -162, "600 K": -162, "900 K": -157}, "gap_of_these_bands_eV": 0.96}, "structure": {"cell": {"a": 4.962, "c": 35.46}, "sites": [["Ba", "4e", 0, 0, 0.2999], ["Ba", "4e", 0, 0, 0.4322], ["Hf", "2a", 0, 0, 0], ["Hf", "4e", 0, 0, 0.1425], ["S", "4c", 0, 0.5, 0], ["S", "4e", 0, 0, 0.0703], ["S", "4e", 0, 0, 0.2125], ["S", "8g", 0, 0.5, 0.1389]], "relaxed_in": "r²SCAN+rVV10", "starting_structure": "a calculated one from the Materials Project"}, "ground_state": {"method": "r²SCAN+rVV10", "program": "dft", "energy_above_hull_meV_per_atom": 10, "magnetic_order": "none"}, "notes_on_the_results": {"notes": ["The undoped crystal's own electrons and holes change the coefficient by 10 μV/K or more up to 10¹⁸ per cm³ at 900 K, and the second set's often at heavier doping and lower temperature too. Those values hang on the gap, and on giving electrons and holes the same relaxation time. r²SCAN usually makes a gap too narrow. HSE06 gives these bands a gap of 1.43 eV.", "The bands have a gap of 0.96 eV, against a gap of 0.98 eV without spin–orbit coupling.", "The sums count the calculated bands' states within 1.2 eV of the band edges, with BoltzTraP2's limit on the Fermi function's argument (fd._FD_XMAX) set to 60. For the second set, our script finds the mean squared velocity at each energy in bins of 0.005 meV, on up to eight randomly shifted k-meshes.", "BoltzTraP2 interpolated the bands from 410 k-points that symmetry leaves distinct, and misses further points near the edges by about 1 meV. The crystal's lattice planes lie up to 17.7 Å apart, so each k-point near a band edge was put on a line of 16 across the zone, at right angles to those planes. As a check, the sums were repeated with lines of half as many, and with a Fourier series that is smoother from one line to the next, each time with other random shifts. That changes the given tables of Seebeck coefficients and conductivities by 3% or less, with a coefficient's size taken as at least 86 μV/K and at most 500. Any that it changes by over 5%, or doesn't give, is null, as is an axis's coefficient wherever its conductivity is. So is any mass or power factor that rests on one, or itself changes by over 10%, or whose best doping isn't settled.", "The undoped values hang on the gap, and the coefficient above all on the assumption that electrons and holes have the same relaxation time. At 600 K they hold only for a perfect crystal, since a real one's defects can outnumber so few carriers. At 300 K so few carriers cross the gap that they aren't given.", "A Seebeck coefficient is also null where the Fermi level would lie over 0.5 eV beyond the gap, which wasn't calculated.", "The values without an axis are for grains of all orientations side by side. It can conduct under 5% as well along c as it does at best, so the coefficient there is of little use, and a few carriers of the other sign can set it.", "The remaining notes are on the crystal's structure and ground state.", "At its size, the gap in r²SCAN+rVV10 is typically 20 to 40% too narrow, by our tests, and can be under half the real one."]}, "run_times": {"this_property": ["r²SCAN single point, 2 runs (17 atoms): 6 s (25 k-points) and 17 s (128 k-points) on 4 vCPUs (Intel Xeon 6975P-C).", "r²SCAN single point with band energies (17 atoms, 49 k-points, bands at 44 k-points): 47 s on 4 vCPUs (Intel Xeon Platinum 8488C).", "r²SCAN single point with band energies (17 atoms, 49 k-points, bands at 7 k-points): 5 s on 16 vCPUs (AMD EPYC).", "r²SCAN+SOC single point with band energies, 5 runs (17 atoms, 49 k-points): from 30 s (bands at 21 k-points) to 2.4 min (bands at 143 k-points) on 16 vCPUs, summing to 7.4 min.", "BoltzTraP2, band interpolation and Boltzmann transport, 3 runs (17 atoms, 15 bands): from 9 s (225 irreducible k-points) to 24 s (410 irreducible k-points) on 4 vCPUs (AMD EPYC), summing to 53 s.", "Together these used 2.1 vCPU-hours."]}}